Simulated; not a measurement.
{"formula": "Ru5RhGa6", "space_group": "Immm", "property": "electric field gradients and quadrupole couplings", "method": {"name": "r²SCAN", "program": "dft", "known_error": "In our tests on 74 crystals, none a known magnet or with a U, 83 quadrupole couplings lay typically 10% from the measured ones, but small ones can be far off, and in four salts with nearly degenerate d orbitals Fe's Mössbauer splittings were mostly 1.6 to 3 times too large."}, "notes": ["The gradients are for atoms at rest. Vzz is the tensor's principal value of largest size. A coupling is the size of eQVzz/h, for the isotope's tabulated quadrupole moment Q (Stone, IAEA, INDC(NDS)-0833, 2021). A site's number counts its element's sites in the structure's order.", "The gradients are those of the magnetic state, whose order, uneven filling of the orbitals or slight distortion can give a site a gradient or an asymmetry that the structure's symmetry forbids. Where it makes a site's atoms differ, the largest is given. An NQR line leaves out the hyperfine field of that order, which would split it."], "caution": "Some of these results are doubtful; see the notes after them.", "structure": {"cell": {"a": 4.242, "b": 5.996, "c": 12.716}, "sites": [["Ru", "2a", 0, 0, 0], ["Ru", "4i", 0, 0, 0.3353], ["Ru", "4j", 0.5, 0, 0.1672], ["Rh", "2d", 0.5, 0, 0.5], ["Ga", "4h", 0, 0.2527, 0.5], ["Ga", "8l", 0, 0.2486, 0.1674]], "relaxed_in": "r²SCAN", "starting_structure": "a calculated one from the Alexandria database"}, "values": {"sites": {"Ru1": {"Vzz_1e21_V_per_m2": 2.84, "asymmetry": 0.02, "isotope": "101Ru", "quadrupole_coupling_size_MHz": 31.6, "highest_NQR_line_MHz": 9.48}, "Ru2": {"Vzz_1e21_V_per_m2": -1.49, "asymmetry": 0.08, "isotope": "101Ru", "quadrupole_coupling_size_MHz": 16.6, "highest_NQR_line_MHz": 4.96}, "Ru3": {"Vzz_1e21_V_per_m2": null}, "Rh": {"Vzz_1e21_V_per_m2": 1.04, "asymmetry": 0.49}, "Ga1": {"Vzz_1e21_V_per_m2": 1.21, "asymmetry": 0.86, "Vzz_axis": "along a", "isotope": "69Ga", "quadrupole_coupling_size_MHz": 4.98, "highest_NQR_line_MHz": 2.78}, "Ga2": {"Vzz_1e21_V_per_m2": 1.16, "asymmetry": 0.01, "Vzz_axis": "along its bonds to Rh and Ru", "isotope": "69Ga", "quadrupole_coupling_size_MHz": 4.78, "highest_NQR_line_MHz": 2.39}}}, "ground_state": {"method": "r²SCAN", "program": "dft", "energy_above_hull_meV_per_atom": 3, "magnetic_order": "ferromagnetic", "kind_of_order_is_decided_in_this_method": false}, "notes_on_the_results": {"notes": ["In 10²¹ V/m², Vzz comes out as −0.45 (asymmetry 0.25) at Ru3. That isn't given as a value, since it changes much with the k-points.", "By Löwdin's projections, Ga1's p orbital along the axis of Vzz holds 0.71 electrons, and the two across it 0.72 each on average; Ga2's p orbital along the axis of Vzz holds 0.71 electrons, and the two across it 0.72 each on average. These counts move charge from anions to cations, so they compare only between sites with like neighbours, and to about 0.03 electron. In our tests an imbalance of under 0.2 electron followed the gradient poorly.", "At Ru1, Ru2 and Rh, a coarser mesh of k-points may change the gradient by up to a quarter, or by 0.04 × 10²¹ V/m² where it is small.", "Where the asymmetry is near 1, Vzz's sign and axis say little.", "The remaining notes are on the crystal's structure and ground state.", "The magnetic order is undecided, since the lowest states are too close to rank with confidence. DFT often gives a metal weak moments that the real one lacks, so this one's may not be real."]}, "run_times": {"this_property": ["r²SCAN single point with electric field gradients, 2 runs (12 atoms, spin-polarised): 42 s (540 k-points) and 79 s (1,125 k-points) on 16 vCPUs (AMD EPYC).", "r²SCAN single point (12 atoms, 540 k-points, spin-polarised): 53 s on 16 vCPUs (AMD EPYC).", "Together these used 46 vCPU-minutes."]}}